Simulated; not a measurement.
{"formula": "Ba4Zn3Ge", "space_group": "Pmm2", "property": "electric field gradients and quadrupole couplings", "method": {"name": "r²SCAN", "program": "dft", "known_error": "These runs use the DFT code's usual PAW data, as the ground state did."}, "notes": ["The gradients are for atoms at rest. Vzz is the tensor's principal value of largest size. A coupling is the size of eQVzz/h, for the isotope's tabulated quadrupole moment Q (Stone, IAEA, INDC(NDS)-0833, 2021). A site's number counts its element's sites in the structure's order.", "The gradients are those of the magnetic state, whose order, uneven filling of the orbitals or slight distortion can give a site a gradient or an asymmetry that the structure's symmetry forbids. Where it makes a site's atoms differ, the largest is given. An NQR line leaves out the hyperfine field of that order, which would split it."], "caution": "Some of these results are doubtful; see the notes after them.", "values": {"sites": {"Ba1": {"Vzz_1e21_V_per_m2": 13.0, "asymmetry": 0.11, "isotope": "137Ba", "quadrupole_coupling_size_MHz": 74.5, "highest_NQR_line_MHz": 37.3}, "Ba2": {"Vzz_1e21_V_per_m2": 5.85, "asymmetry": 0.48, "isotope": "137Ba", "quadrupole_coupling_size_MHz": 33.4, "highest_NQR_line_MHz": 17.3}, "Ba3": {"Vzz_1e21_V_per_m2": -4.0, "asymmetry": 0.27, "isotope": "137Ba", "quadrupole_coupling_size_MHz": 22.8, "highest_NQR_line_MHz": 11.6}, "Ba4": {"Vzz_1e21_V_per_m2": 5.66, "asymmetry": 0.71, "isotope": "137Ba", "quadrupole_coupling_size_MHz": 32.3, "highest_NQR_line_MHz": 17.5}, "Zn1": {"Vzz_1e21_V_per_m2": -4.74, "asymmetry": 0.7, "Vzz_axis": "along a", "isotope": "67Zn", "quadrupole_coupling_size_MHz": 14.0, "highest_NQR_line_MHz": 3.89}, "Zn2": {"Vzz_1e21_V_per_m2": 7.28, "asymmetry": 0.29, "Vzz_axis": "along b", "isotope": "67Zn", "quadrupole_coupling_size_MHz": 21.5, "highest_NQR_line_MHz": 6.34}, "Zn3": {"Vzz_1e21_V_per_m2": -5.51, "asymmetry": 0.49, "Vzz_axis": "along a", "isotope": "67Zn", "quadrupole_coupling_size_MHz": 16.2, "highest_NQR_line_MHz": 4.67}, "Ge": {"Vzz_1e21_V_per_m2": -4.77, "asymmetry": 0.8, "isotope": "73Ge", "quadrupole_coupling_size_MHz": 22.6, "highest_NQR_line_MHz": 3.56}}}, "structure": {"cell": {"a": 4.609, "b": 4.89, "c": 12.542}, "sites": [["Ba", "1a", 0, 0, 0], ["Ba", "1b", 0, 0.5, 0.4979], ["Ba", "1c", 0.5, 0, 0.7294], ["Ba", "1d", 0.5, 0.5, 0.2061], ["Zn", "1a", 0, 0, 0.306], ["Zn", "1b", 0, 0.5, 0.809], ["Zn", "1c", 0.5, 0, 0.3989], ["Ge", "1d", 0.5, 0.5, 0.9254]], "relaxed_in": "r²SCAN", "starting_structure": "a calculated one from the Alexandria database"}, "ground_state": {"method": "r²SCAN", "program": "dft", "energy_above_hull_meV_per_atom": 71, "magnetic_order": "ferromagnetic", "kind_of_order_is_decided_in_this_method": false}, "notes_on_the_results": {"notes": ["At Ba1, Ba2, Ba3, Ba4 and Ge, a coarser mesh of k-points may change the gradient by up to a quarter, or by 0.04 × 10²¹ V/m² where it is small.", "The remaining notes are on the crystal's structure and ground state.", "The magnetic order is undecided, since no order with opposed spins was tried. DFT often gives a metal weak moments that the real one lacks, so this one's may not be real."]}, "run_times": {"this_property": ["r²SCAN single point with electric field gradients (8 atoms, 1,430 k-points, spin-polarised): 2.2 min on 16 vCPUs (Intel Xeon).", "r²SCAN single point with electric field gradients on a coarser k-mesh as a check (8 atoms, 704 k-points, spin-polarised): 3.9 min on 4 vCPUs (Intel Xeon).", "Together these used 51 vCPU-minutes."]}}